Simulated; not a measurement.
{"formula": "TaFePt6", "space_group": "P4/mmm", "property": "magnetic moments under pressure", "method": {"name": "r²SCAN, from cells of slightly less and more volume with the shape and atoms relaxed, at 0 K", "program": "dft", "known_error": "In our tests of r²SCAN on three strongly magnetic metals, the net moment's fall with pressure was within 12% of the measured one in two of them, but three times too small in YFe₂, and in 29 crystals whose d ln m/d ln V was 1 or more, another meta-GGA found no magnetic order in half, and typically differed by a factor of two in the rest."}, "notes": ["The values leave out spin–orbit coupling.", "The remaining notes are on the crystal's structure and ground state.", "A non-collinear magnetic order, of which none was calculated, may be lower.", "r²SCAN can give a metal moments that are too large, or that the real one lacks, and can choose the wrong order."], "caution": "Some of these results are doubtful; see the notes after them.", "structure": {"cell": {"a": 5.564, "c": 3.916}, "sites": [["Ta", "1a", 0, 0, 0], ["Fe", "1c", 0.5, 0.5, 0], ["Pt", "2f", 0, 0.5, 0], ["Pt", "4k", 0.2491, 0.2491, 0.5]], "relaxed_in": "r²SCAN", "starting_structure": "a calculated one from the Alexandria database"}, "values": {"log_moment_slope_with_log_volume": 0.28, "hydrostatic_bulk_modulus_GPa": 264}, "ground_state": {"method": "r²SCAN", "program": "dft", "energy_above_hull_meV_per_atom": 0, "magnetic_order": "antiferromagnetic"}, "notes_on_the_results": {"notes": ["With 2% less and more volume (steps of 0.02 in ln V), and the shape and atoms relaxed, in the same magnetic order, the pressure changes by +5.55 and −5.01 GPa, which is a bulk modulus of 264 GPa. Each 1% of volume changes a by 0.35% and c by 0.31%.", "The integral of the spin density's size, which is 0.50 μB per atom, changes by −0.58% when squeezed and by +0.54% when stretched, so d ln m/d ln V is 0.28.", "Its elastic constants didn't settle whether the structure is mechanically stable, and these results are for it with its symmetry kept."]}, "run_times": {"this_property": ["r²SCAN relaxation in a fixed cell, 5 runs (16 atoms, 8×8×8 k-mesh, spin-polarised): from 50 s (1 step) to 1.8 min (3 steps) on 16 vCPUs (AMD EPYC), summing to 6.5 min."]}}